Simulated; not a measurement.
{"formula": "KBr", "space_group": "Pm-3m", "property": "lattice thermal conductivity", "of": {"temperature_K": 300}, "method": {"name": "the phonons' Boltzmann equation with three-phonon, four-phonon and isotope scattering, and wave-like tunnelling between branches, on forces from r²SCAN+rVV10", "program": "The DFT code, phono3py 4.13 and FourPhonon 1.3, with our own scripts for the force constants", "known_error": "In our test of r²SCAN near 300 K on 7 crystals with such strongly damped phonons, it was typically a factor of 1.4 from the measured value, and mostly too low."}, "notes": ["The conductivity is a mean over directions, for the perfect lattice as it is at 0 K, whether or not that survives to this temperature.", "The force constants were fitted to the forces in 72 randomly displaced supercells, with Born charges found by perturbation theory with r²SCAN.", "The strongest bonds set the cubic forces' share, which says little of a loosely held atom.", "The carriers' medians are weighted by the heat that each mode carries, and that of the free path needn't be the product of the other two. These medians follow whichever modes still carry the heat, so more scattering can raise them.", "Branches are counted from the lowest at each wavevector.", "The phonons' mesh has 9,261 wavevectors, and a listed mode's share of the heat is that of all its equivalent wavevectors together. The modes nearest Γ also stand for the longer waves that the mesh misses, so their shares, and those of the lowest frequencies, depend on the mesh. The four-phonon rates are sampled at random, so the lifetime and share of a mode that is scattered mostly that way can be far off.", "Tunnelling between branches is in the conductivity, and is left out of the shares of the heat and of the medians.", "Wavevectors q are in the reciprocal axes of the conventional cell.", "The remaining notes are on the crystal's structure and ground state.", "A real form can lie above another if it is made at high pressure or temperature. DFT can also misrank two forms, as r²SCAN puts rutile above anatase, and hcp Co above bcc.", "The gap of a halide in r²SCAN+rVV10 is typically 25 to 35% too narrow, by our tests."], "caution": "Some of these results are doubtful; see the notes after them.", "structure": {"cell": {"a": 3.931}, "sites": [["K", "1a", 0, 0, 0], ["Br", "1b", 0.5, 0.5, 0.5]], "relaxed_in": "r²SCAN+rVV10", "starting_structure": "a calculated one from the Materials Project"}, "values": {"conductivity_W_per_m_K": 1.5, "isotopically_pure_conductivity_W_per_m_K": 1.5, "conductivity_in_100_nm_grains_W_per_m_K": 1.3, "frequency_below_which_heat_is_carried_in_100_nm_grains_cm-1": {"50%": 62, "90%": 93}, "percent_of_heat_by_the_lowest_three_branches_in_100_nm_grains": 87, "lattice_thermal_diffusivity_mm2_per_s": 1.1, "isochoric_heat_capacity_MJ_per_m3_K": 1.34, "heat_carriers": {"median_free_path_nm": 5.9, "median_speed_km_per_s": 1.9, "median_lifetime_ps": 3.1, "percent_of_heat_capacity_that_carries_half_the_heat": 4.4}, "frequency_below_which_heat_is_carried_cm-1": {"50%": 59, "90%": 91}, "percent_of_heat_by_frequency_cm-1": {"0 to 20": 17, "20 to 40": 13, "40 to 60": 22, "60 to 80": 27, "80 to 100": 16, "100 to 120": 4, "over 120": 2}, "percent_of_heat_by_branch": {"1": 18, "2": 39, "3": 32, "4": 5, "5": 3, "6": 2}, "modes_that_carry_the_most_heat": [{"branch": 3, "at": "q = (1/21, 0, 0)", "equivalent_wavevectors": 6, "frequency_cm-1": 16, "speed_km_per_s": 3.8, "lifetime_ps": 73, "percent_of_heat": 6.3}, {"branch": 2, "at": "q = (1/21, 1/21, 0)", "equivalent_wavevectors": 12, "frequency_cm-1": 14, "speed_km_per_s": 2.5, "lifetime_ps": 72, "percent_of_heat": 4.4}, {"branch": 3, "at": "q = (2/21, 1/21, 0)", "equivalent_wavevectors": 24, "frequency_cm-1": 32, "speed_km_per_s": 3.6, "lifetime_ps": 7.5, "percent_of_heat": 1.5}, {"branch": 3, "at": "q = (1/21, 1/21, 0)", "equivalent_wavevectors": 12, "frequency_cm-1": 19, "speed_km_per_s": 3.3, "lifetime_ps": 13, "percent_of_heat": 1.4}, {"branch": 2, "at": "q = (2/21, 1/21, 0)", "equivalent_wavevectors": 24, "frequency_cm-1": 19, "speed_km_per_s": 2.7, "lifetime_ps": 9.2, "percent_of_heat": 1.1}, {"branch": 3, "at": "q = (2/21, 1/21, 1/21)", "equivalent_wavevectors": 24, "frequency_cm-1": 33, "speed_km_per_s": 3.5, "lifetime_ps": 5.4, "percent_of_heat": 1.0}, {"branch": 3, "at": "q = (4/21, 1/21, 0)", "equivalent_wavevectors": 24, "frequency_cm-1": 60, "speed_km_per_s": 3.2, "lifetime_ps": 6.3, "percent_of_heat": 0.9}, {"branch": 3, "at": "q = (1/7, 1/21, 0)", "equivalent_wavevectors": 24, "frequency_cm-1": 46, "speed_km_per_s": 3.5, "lifetime_ps": 5.3, "percent_of_heat": 0.9}], "heat_capacity_weighted_anharmonic_linewidth_percent_of_frequency": 7.3, "cubic_forces_at_classical_thermal_displacements_percent_of_harmonic": 25, "four_phonon_percent_of_heat_carrying_phonons_scattering": 26, "tunnelling_percent_of_conductivity": 7}, "measured": ["Measured on KBr (Fm-3m): thermal conductivity 3.4 W/(m K) (300 K).", "Measured on KBr (Fm-3m): thermal conductivity 3.64 W/(m K) (298 K)."], "ground_state": {"method": "r²SCAN+rVV10", "program": "dft", "energy_above_hull_meV_per_atom": 33, "magnetic_order": "none"}, "notes_on_the_results": {"notes": ["The conductivity would be 43% higher without four-phonon scattering, and 2% lower in the relaxation-time approximation.", "Our own correction for the longest sound waves, which phono3py's mesh samples poorly, gives 5% of the conductivity.", "The grains' walls are taken to scatter every phonon. The conductivity in grains includes 0.10 W/(m K) of tunnelling, which was calculated again with the walls' scattering added to the modes' widths.", "Tunnelling isn't calculated again for the mean values without four-phonon scattering and with one isotope of each element, but is held at 0.10 W/(m K).", "By the fitted force constants, the lowest optical mode at Γ is 103 cm⁻¹, with 67% of its kinetic energy on K and 33% on Br; and the lowest mode of the waves that double the cell, at M, is 46 cm⁻¹, with 100% of its kinetic energy on Br. A mode can be low because its atoms are heavy, so these shares needn't show which atom is held most loosely.", "At 300 K its phonons are strongly damped. Heat then also shifts their frequencies, which is left out, and can change the value by a third or more.", "A separate calculation of its harmonic spectrum, by frozen waves, found no imaginary mode at its own wavevectors.", "The remaining notes are on the crystal's structure and ground state.", "The crystal lies 33 meV per atom above another structure of this formula, a measured one (COD 9008650) in space group Fm-3m."]}, "run_times": {"this_property": ["Drawing of randomly displaced supercells: 1 s on 4 vCPUs (AMD EPYC).", "r²SCAN+rVV10 single point, 66 runs: from 17 s (18 atoms, 2×2×2 k-mesh) to 30 s (26 atoms, 8 k-points) on 4 vCPUs (Intel Xeon), summing to 25 min.", "r²SCAN+rVV10 single point, 10 runs: from 5 s (28 atoms, 2×2×2 k-mesh) to 8 s (30 atoms, 2×2×2 k-mesh) on 16 vCPUs, summing to 63 s.", "r²SCAN DFPT permittivity and Born charges with their ground state (2 atoms, 128 k-points, further k-points of its own for the field's response): 10 s on 4 vCPUs (Intel Xeon).", "phono3py and FourPhonon, phonon Boltzmann transport with three-phonon scattering and randomly sampled four-phonon processes, after a fit of force constants to given forces (2 atoms, 9,261 three-phonon q-points): 3.3 min on 16 vCPUs (AMD EPYC).", "Together these used 2.9 vCPU-hours."]}}